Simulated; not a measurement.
{"formula": "In3WO7", "space_group": "P1", "property": "band gap and magnetic moments under pressure", "method": {"name": "r²SCAN+U (U = 3 eV on W), from cells of slightly less and more volume with the shape and atoms relaxed, at 0 K", "program": "dft", "known_error": "In our tests of r²SCAN on nine mostly stiff crystals without moments, the gap's dE/d ln V was on average 1.0 eV from the measured one and its dE/dP 7 meV per GPa, though a soft crystal's error per GPa can be many times that, and those tests say nothing of a magnet's slopes."}, "notes": ["The slopes leave out spin–orbit coupling, which can change them.", "The remaining notes are on the crystal's structure and ground state.", "The gap in r²SCAN+U may be too narrow, but a U on Mo or W can also open a gap in a crystal that is really a metal.", "The magnetic orders were compared without spin–orbit coupling, which is strong on W, and can change which is lowest.", "r²SCAN+U can choose the wrong magnetic order, or give one to a crystal that really has none.", "A U can give moments to a compound with one d electron that really has none, as it does the metal SrVO₃, and VO₂, whose ions really pair.", "With a U, an order of the d orbitals can distort a crystal far more than it really does."], "structure": {"cell": {"a": 6.184, "b": 6.353, "c": 7.195, "alpha": 89.95, "beta": 89.95, "gamma": 71.29}, "sites": [["In", "1a", 0, 0, 0], ["In", "1a", 0.0063, 0.9527, 0.5007], ["In", "1a", 0.4748, 0.4747, 0.4954], ["In", "1a", 0.4873, 0.9997, 0.7533], ["In", "1a", 0.5186, 0.9523, 0.2532], ["In", "1a", 0.533, 0.4777, 0.9956], ["W", "1a", 0.0085, 0.4732, 0.2528], ["W", "1a", 0.9991, 0.4798, 0.7546], ["O", "1a", 0.0575, 0.5689, 0.504], ["O", "1a", 0.0982, 0.1348, 0.7257], ["O", "1a", 0.1148, 0.1471, 0.2858], ["O", "1a", 0.3088, 0.4659, 0.2163], ["O", "1a", 0.3187, 0.4138, 0.7788], ["O", "1a", 0.3815, 0.822, 0.5091], ["O", "1a", 0.3844, 0.833, 0.9956], ["O", "1a", 0.6211, 0.1199, 0.4961], ["O", "1a", 0.6229, 0.1298, 0.0088], ["O", "1a", 0.6873, 0.5438, 0.2772], ["O", "1a", 0.6984, 0.4889, 0.7163], ["O", "1a", 0.8934, 0.8081, 0.7832], ["O", "1a", 0.9102, 0.8202, 0.2273], ["O", "1a", 0.9484, 0.3756, 0.0044]], "relaxed_in": "r²SCAN+U (U = 3 eV on W)", "starting_structure": "a calculated one from the Alexandria database"}, "values": {"gap_slope_with_pressure_meV_per_GPa": 31.0, "gap_slope_with_log_volume_eV": -5.27, "least_direct_gap_slope_with_log_volume_eV": -5.27, "log_moment_slope_with_log_volume": 0.1, "hydrostatic_bulk_modulus_GPa": 170}, "ground_state": {"method": "r²SCAN+U", "program": "dft", "energy_above_hull_meV_per_atom": 81, "band_gap_eV": 1.05, "band_gap_with_spin_orbit_eV": 1.03, "magnetic_order": "antiferromagnetic"}, "notes_on_the_results": {"notes": ["With 2% less and more volume (steps of 0.02 in ln V), and the shape and atoms relaxed, in the same magnetic order, the pressure changes by +3.72 and −3.06 GPa, which is a bulk modulus of 170 GPa. Each 1% of volume changes a by 0.42%, b by 0.31% and c by 0.22%, and the angles too.", "The r²SCAN+U gap changes by +101 meV when squeezed and by −109 meV when stretched, so dE/d ln V is −5.27 eV and dE/dP is 31.0 meV per GPa.", "The gap stays direct, so the least direct gap has nearly the same slope.", "The integral of the spin density's size, which is 0.10 μB per atom, changes by −0.31% when squeezed and by +0.09% when stretched, so d ln m/d ln V is 0.10.", "The remaining notes are on the crystal's structure and ground state.", "The crystal's structure is within 0.1 Å of space group P2_1.", "The crystal's relaxation began in space group C222_1 with 22 atoms in the primitive cell, and didn't keep that symmetry."]}, "run_times": {"this_property": ["r²SCAN+U relaxation in a fixed cell, 11 runs (44 atoms, 84 k-points, spin-polarised): from 2.1 min (1 step) to 9.2 min (7 steps) on 16 vCPUs (AMD EPYC), summing to 75 min.", "r²SCAN+U single point with band energies, 3 runs (44 atoms, 84 k-points, spin-polarised): from 85 s (bands at 38 k-points) to 2.2 min (bands at 36 k-points) on 16 vCPUs (AMD EPYC), summing to 5.5 min.", "Together these used 21 vCPU-hours."]}}